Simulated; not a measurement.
{"title": "On Ni(111) with an adatom, one Ni atom takes 2 Cl and then 1 py", "sort": "ligands on a metal's adatom", "process": "A model of a step in thermal atomic layer etching. Materials and reagents are varied systematically, so this pair needn't be a known or workable etch.", "surface": "Ni(111) with an adatom. The reacting atom is the added Ni. It starts with 3 Ni as neighbours.", "notation": "Each energy is that of its equation's right side less the left, so it's negative where energy is released. What isn't in square brackets is a gas. py is pyridine.", "series": [{"series": "On metals with an adatom, a metal atom takes 2 Cl and then 1 py", "what_changes": "the surface", "here": "Ni(111) with an adatom"}, {"series": "On a face-centred cubic metal's (111) face with an adatom, a metal atom takes 2 Cl and then 1 py", "what_changes": "the metal", "here": "Ni"}, {"series": "On Ni(111) with an adatom, one Ni atom takes 2 Cl and then 1 of a neutral base", "what_changes": "the ligand", "here": "py"}, {"series": "On Ni(111) with an adatom, one Ni atom takes 2 Cl and then one py after another", "what_changes": "their number", "here": 1}], "method": {"slab": "The slab was cut from the crystal at r²SCAN+rVV10's lattice, with 3 atomic layers, of which the lowest is held at the bulk's places. One further atom sits where the crystal would go on. For this record DFT relaxed all but the 25 held atoms of the slab's 76 (Ni₇₆), in a periodic cell of 12.25 by 12.25 Å at 60° (1.30 nm²) that is 25 Å high.", "dft": "Plane-wave PAW DFT in our DFT code, with a cutoff of 570 eV (around which the plane waves fade out), a 3×3 mesh of k-points centred on Γ, Gaussian smearing of 0.1 eV and a dipole correction. Each gas is one molecule in a box, at the same cutoff. Structures were converged on r²SCAN+rVV10's own forces, to 0.03 eV/Å unless a doubt says otherwise, by our optimiser, in which a learned potential only chooses the next point. Each energy is then a single point with a search for lower electronic states, magnetic ones included. That search keeps the metal's magnetic order.", "search": "Each changed surface was searched with the potential PET-MAD-S 1.6, learned from r²SCAN without spin, with D3(BJ) added, in 144 relaxations from random starts, short hot dynamics and ligands placed anew. The lowest forms were then annealed and ranked again by a second learned potential, for further starts. Only forms in which every ligand is whole and bonded to the reacting atom, and no other metal atom has moved by over 1.6 Å, were counted. Each ligand also had to be no more than 0.3 Å further from the adatom than from the terrace. Molecules' shapes and spins were searched with the learned potential OrbMol-v2. DFT relaxed the lowest one or few of each, and its own lowest is given. A lower form may exist.", "crystal": "The bulk crystal is Ni in the space group Fm-3m, relaxed in r²SCAN+rVV10, with a 23×23×23 mesh of k-points."}, "known_errors": ["This sort of step hasn't been checked against measurements on surfaces.", "A search with twice the effort and another seed led DFT to a form of one of the changed surfaces over 0.1 eV lower in 11 of 46 repeated cases (by up to 1.33 eV). Those repeats were made without any deeper search. On halides, slabs with 1.5 to 2.1 times the atoms changed 12 cases' energies by 0.076 eV on average (2.1% of their mean size), and by at most 0.22. VASP, on the same structures and where it found the same total moments, changed 26 cases' energies by 0.035 eV on average (1.3% of their mean size), and by at most 0.18. A finer k-mesh changed 24 cases' energies by 0.007 eV on average (0.2% of their mean size), and by at most 0.08.", "Molecules and crystals passed our check of the changes between like cases, against measured or tabulated enthalpies, which include the vibrations that these energies lack. r²SCAN+rVV10's mean errors, with their shares of the enthalpies' mean size, were 0.17 eV (5%) for 19 sublimations of halides, 0.10 eV (9%) for 13 gaseous dimers and adducts, 0.31 eV (33%) for 9 gas reactions that each exchange two to four F for Cl (half of it from InF₃ alone) and 0.33 eV (35%) for 4 reactions that form gaseous acetylacetonates. In the first two groups its values mostly lie above the enthalpies. On r²SCAN+rVV10's structures the four shares were 4, 8, 50 and 52% in HSE06-D3(BJ); 11, 10, 39 and 46% in rev-vdW-DF2; 43, 42, 41 and 53% in RPBE; 4, 5, 35 and 24% in ωB97M-V.", "Energies are electronic ones, extrapolated to no smearing, with no zero-point, thermal or entropy terms and no spin–orbit coupling. They hold for this slab and coverage, and the slab's size wasn't varied for this case.", "These are differences between minima. No barrier was calculated, nor any decomposition of the ligands, and each gas is the one written molecule, though some would condense or form larger ones."], "values": [{"quantity": "energy to take up the last ligand", "definition": "[the surface with 2 Cl on its Ni atom] + pyridine → [the surface with 2 Cl and 1 py on its Ni atom]", "eV": {"r²SCAN+rVV10": -2.21, "rev-vdW-DF2": -1.68, "RPBE": 0.27}}, {"quantity": "energy for the atom to leave with its ligands", "definition": "[the surface with 2 Cl and 1 py on its Ni atom] → [the surface without its Ni atom] + NiCl₂(py)", "eV": {"r²SCAN+rVV10": 4.07, "rev-vdW-DF2": 3.67, "RPBE": 0.8}, "agreement": "The 2 methods with dispersion agree on the sign, and span 0.40 eV, or 10% of r²SCAN+rVV10's value. RPBE, without dispersion, has the same sign as r²SCAN+rVV10."}, {"quantity": "energy of the whole removal from this site", "definition": "[the starting surface] + 2 HCl + pyridine → [the surface without its Ni atom] + NiCl₂(py) + H₂", "eV": {"r²SCAN+rVV10": -1.69, "rev-vdW-DF2": -0.91, "RPBE": -0.95}, "agreement": "The 2 methods with dispersion agree on the sign, and span 0.78 eV, or 46% of r²SCAN+rVV10's value. RPBE, without dispersion, has the same sign as r²SCAN+rVV10."}, {"quantity": "energy of the whole removal from the bulk crystal", "definition": "[one Ni atom's share of the bulk crystal] + 2 HCl + pyridine → NiCl₂(py) + H₂", "eV": {"r²SCAN+rVV10": -0.39, "rev-vdW-DF2": 0.23, "RPBE": 0.05}, "agreement": "The 2 methods with dispersion disagree on the sign, and span 0.62 eV, or 159% of r²SCAN+rVV10's value. RPBE, without dispersion, has the opposite sign to r²SCAN+rVV10."}], "notes": ["In the search for the surface with 2 Cl and 1 py on its Ni atom, the learned potential met a form 0.54 eV below its own lowest, in which a ligand was no longer bonded to the reacting atom, and which DFT didn't calculate. That form was passed over, so the state may be metastable."], "states": {"about": "All of these are r²SCAN+rVV10's, unless a key names another method. An atom's number is its place in the cell, and a bonded neighbour is any atom within about 1.3 times the sum of the covalent radii. Atoms' moments are Hirshfeld's. Where a molecule has no bound empty level, its LUMO is a state of its box. A d band's centre is taken from 10 eV below the Fermi level to 5 eV above. The dipole is the whole cell's, and is positive where its positive end is on top. Numbers differ from state to state. Positions are those of the reacting atom, its ligands and their bonded neighbours, or of the atoms around a vacancy, with the vacuum along +z.", "each": [{"state": "the starting surface", "formula": "Ni₇₆", "bonded_neighbours_Å": {"Ni76": "Ni68 2.29, Ni63 2.29, Ni64 2.29"}, "bonds_that_tie_it_to_the_surface_Å": {"Ni76": [2.29, 2.29, 2.29]}, "bader_charges_e": {"Ni76": 0.11}, "moments_muB": {"cell": 57.76, "Ni76": 0.97}, "work_function_eV": 4.6, "d_band_centres_from_the_fermi_level_eV": {"Ni76": -1.44}, "cell's_moment_by_method_muB": {"r²SCAN+rVV10": 57.8, "rev-vdW-DF2": 52.6, "RPBE": 52.8}, "dipole_e_Å": 0.22, "positions_Å": "Ni63 7.34 4.24 9.96; Ni64 9.81 4.24 9.96; Ni68 8.58 6.38 9.96; Ni76 8.57 4.95 11.76"}, {"state": "the surface with 2 Cl on its Ni atom", "formula": "Ni₇₆Cl₂", "other_starts_relaxed_by_dft_lie_higher_by_eV": [0.0, 0.0, 0.0, 0.0], "bonded_neighbours_Å": {"Ni76": "Cl77 2.15, Cl78 2.15, Ni63 2.35, Ni68 2.36"}, "bonds_that_tie_it_to_the_surface_Å": {"Ni76": [2.35, 2.36]}, "ligands'_bonds_to_metal_atoms_Å": ["Cl: Cl77–Ni67 2.27, Cl77–Ni76 2.15", "Cl: Cl78–Ni64 2.28, Cl78–Ni76 2.15"], "rise_from_its_starting_place_Å": 0.17, "bader_charges_e": {"Ni76": 0.49, "Cl77": -0.54, "Cl78": -0.54, "sum over the ligands": -1.08}, "moments_muB": {"cell": 57.44, "Ni76": 0.7, "Cl77": 0.03, "Cl78": 0.03}, "work_function_eV": 5.01, "d_band_centres_from_the_fermi_level_eV": {"Ni76": -1.54}, "dipole_e_Å": -0.07}, {"state": "the surface with 2 Cl and 1 py on its Ni atom", "formula": "Ni₇₆C₅H₅NCl₂", "other_starts_relaxed_by_dft_lie_higher_by_eV": [0.0, 0.01, 0.14], "bonded_neighbours_Å": {"Ni76": "N79 2.00, Cl77 2.22, Cl78 2.24, Ni63 2.40, Ni68 2.57"}, "bonds_that_tie_it_to_the_surface_Å": {"Ni76": [2.4, 2.57]}, "ligands'_bonds_to_metal_atoms_Å": ["Cl: Cl77–Ni67 2.31, Cl77–Ni76 2.22", "Cl: Cl78–Ni59 2.39, Cl78–Ni76 2.24", "py: N79–Ni68 2.06, N79–Ni76 2.00, C80–Ni73 2.13, C81–Ni73 2.04, C82–Ni74 2.04, C83–Ni69 2.11, C84–Ni69 2.01"], "rise_from_its_starting_place_Å": 0.33, "bader_charges_e": {"Ni76": 0.72, "Cl77": -0.58, "Cl78": -0.58, "N79": -1.19, "sum over the ligands": -1.75}, "moments_muB": {"cell": 57.39, "Ni76": 1.1, "Cl77": 0.07, "Cl78": 0.06, "N79": 0.01}, "work_function_eV": 4.37, "d_band_centres_from_the_fermi_level_eV": {"Ni76": -2.1}, "cell's_moment_by_method_muB": {"r²SCAN+rVV10": 57.4, "rev-vdW-DF2": 51.6, "RPBE": 51.9}, "dipole_e_Å": 0.39, "positions_Å": "Ni59 8.57 2.13 10.05; Ni63 7.33 4.26 9.90; Ni67 6.11 6.38 10.07; Ni68 8.63 6.38 10.01; Ni69 11.12 6.28 10.03; Ni73 9.74 8.58 10.06; Ni74 12.21 8.50 10.10; Ni76 7.80 5.11 12.09; Cl77 5.96 6.32 12.38; Cl78 8.77 3.10 12.23; N79 9.25 6.48 11.98; C80 9.10 7.87 11.97; C81 10.20 8.77 12.04; C82 11.57 8.29 12.02; C83 11.71 6.85 11.97; C84 10.57 6.00 11.95; H85 8.11 8.21 12.26; H86 10.01 9.78 12.40; H87 12.33 8.87 12.53; H88 12.65 6.41 12.29; H89 10.67 4.97 12.27"}, {"state": "pyridine", "formula": "C₅H₅N", "bader_charges_e": {"N1": -1.24}}, {"state": "the surface without its Ni atom", "formula": "Ni₇₅", "moments_muB": {"cell": 57.36}, "work_function_eV": 4.89, "dipole_e_Å": 0.0}, {"state": "NiCl₂(py)", "formula": "NiC₅H₅NCl₂", "other_starts_relaxed_by_dft_lie_higher_by_eV": [0.31], "bonded_neighbours_Å": {"Ni1": "N4 1.99, Cl2 2.12, Cl3 2.12"}, "bader_charges_e": {"Ni1": 1.06, "Cl2": -0.61, "Cl3": -0.61, "N4": -1.3}, "moments_muB": {"molecule": 2.0, "Ni1": 1.61, "Cl2": 0.15, "Cl3": 0.15}, "homo_lumo_gap_eV": {"r²SCAN+rVV10": 1.64}, "positions_Å": "Ni1 8.28 7.97 8.21; Cl2 8.76 8.88 6.36; Cl3 7.94 6.21 9.34; N4 8.02 9.48 9.48; C5 7.68 9.24 10.76; C6 7.49 10.26 11.67; C7 7.65 11.57 11.25; C8 8.00 11.82 9.93; C9 8.18 10.75 9.08; H10 7.56 8.20 11.02; H11 7.21 10.02 12.69; H12 7.51 12.39 11.95; H13 8.14 12.83 9.56; H14 8.45 10.88 8.04"}, {"state": "HCl", "formula": "HCl", "bonded_neighbours_Å": {"H1": "Cl2 1.28"}, "bader_charges_e": {"H1": 0.29, "Cl2": -0.29}}, {"state": "H₂", "formula": "H₂", "bonded_neighbours_Å": {"H1": "H2 0.74"}, "bader_charges_e": {"H1": 0.0, "H2": 0.0}}]}, "run_times": ["r²SCAN+rVV10 relaxation in our DFT code, with the learned potential PET-MAD choosing the steps, 11 runs (75 to 89 atoms): 393 to 2,352 s each on 32 vCPUs (AMD EPYC, Intel Xeon).", "r²SCAN+rVV10 single point in our DFT code, with a search for lower electronic states, 11 runs (75 to 89 atoms): 410 to 887 s each on 32 vCPUs (AMD EPYC, Intel Xeon).", "rev-vdW-DF2 single point in our DFT code, with a search for lower electronic states, 4 runs (75 to 89 atoms): 137 to 560 s each on 32 vCPUs (AMD EPYC, Intel Xeon).", "RPBE single point in our DFT code, with a search for lower electronic states, 4 runs (75 to 89 atoms): 139 to 243 s each on 32 vCPUs (AMD EPYC, Intel Xeon).", "search for low forms with the learned potential PET-MAD and D3(BJ), 4 runs (75 to 89 atoms): 993 to 1,388 s each on 16 vCPUs (AMD EPYC).", "anneals by molecular dynamics, and relaxations with a learned potential, and not DFT, 3 runs (75 to 89 atoms): 42 to 129 s each on one shared H100.", "search for a molecule's low forms with the learned potential OrbMol-v2, 4 runs (2 to 14 atoms): 9 to 50 s each on 8 vCPUs (AMD EPYC, Intel Xeon).", "r²SCAN+rVV10 relaxation of a molecule in our DFT code, with the learned potential OrbMol-v2 choosing the steps, 5 runs (2 to 14 atoms): 10 to 348 s each on 16 vCPUs (AMD EPYC).", "r²SCAN+rVV10 single point of a molecule in our DFT code, with a search for lower electronic states, 3 runs (2 to 11 atoms): 37 to 74 s each on 8 vCPUs (AMD EPYC).", "rev-vdW-DF2 single point of a molecule in our DFT code, with a search for lower electronic states, 3 runs (2 to 11 atoms): 16 to 30 s each on 8 vCPUs (AMD EPYC).", "RPBE single point of a molecule in our DFT code, with a search for lower electronic states, 3 runs (2 to 11 atoms): 8 to 16 s each on 8 vCPUs (AMD EPYC).", "r²SCAN+rVV10 single point of a molecule in our DFT code, with a search for lower electronic states, 2 runs (14 atoms): 148 to 184 s each on 16 vCPUs (AMD EPYC).", "rev-vdW-DF2 single point of a molecule in our DFT code, with a search for lower electronic states (14 atoms): 108 s on 16 vCPUs (AMD EPYC).", "RPBE single point of a molecule in our DFT code, with a search for lower electronic states (14 atoms): 72 s on 16 vCPUs (AMD EPYC).", "r²SCAN+rVV10 single point of the bulk crystal in our DFT code, with a search for lower electronic states (1 atoms): 4 s on 16 vCPUs (AMD EPYC).", "rev-vdW-DF2 single point of the bulk crystal in our DFT code, with a search for lower electronic states (1 atoms): 5 s on 16 vCPUs (AMD EPYC).", "RPBE single point of the bulk crystal in our DFT code, with a search for lower electronic states (1 atoms): 5 s on 16 vCPUs (AMD EPYC)."]}